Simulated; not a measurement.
{"formula": "SrLaI4", "space_group": "C2/c", "property": "electric field gradients and quadrupole couplings", "method": {"name": "r²SCAN+rVV10", "program": "dft", "known_error": "These runs use's own PAW data, which differ from the ground state's."}, "notes": ["The gradients are for atoms at rest. Vzz is the tensor's principal value of largest size. A coupling is the size of eQVzz/h, for the isotope's tabulated quadrupole moment Q (Stone, IAEA, INDC(NDS)-0833, 2021). A site's number counts its element's sites in the structure's order.", "Spin–orbit coupling is left out, which can move the gradients at and beside I. In our tests it moved some heavy elements' by next to nothing, and Bi's in Bi₂Se₃ by over half."], "caution": "Some of these results are doubtful; see the notes after them.", "values": {"sites": {"Sr": {"Vzz_1e21_V_per_m2": -1.91, "asymmetry": 0.56, "isotope": "87Sr", "quadrupole_coupling_size_MHz": 14.1, "highest_NQR_line_MHz": 2.29}, "La": {"Vzz_1e21_V_per_m2": -9.0, "asymmetry": 0.48, "isotope": "139La", "quadrupole_coupling_size_MHz": 44.9, "highest_NQR_line_MHz": 9.38}, "I1": {"Vzz_1e21_V_per_m2": 6.91, "asymmetry": 0.44, "Vzz_axis": "at 55° to its shortest bond (to La)", "isotope": "127I", "quadrupole_coupling_size_MHz": 115, "highest_NQR_line_MHz": 33.3}, "I2": {"Vzz_1e21_V_per_m2": -11.4, "asymmetry": 0.71, "Vzz_axis": "at 88° to its shortest bond (to La)", "isotope": "127I", "quadrupole_coupling_size_MHz": 189, "highest_NQR_line_MHz": 52.6}}}, "structure": {"cell": {"a": 10.236, "b": 14.862, "c": 7.437, "beta": 124.59}, "sites": [["Sr", "4e", 0, 0.1357, 0.25], ["La", "4e", 0, 0.5001, 0.25], ["I", "8f", 0.1234, 0.321, 0.5925], ["I", "8f", 0.1936, 0.0626, 0.7631]], "relaxed_in": "r²SCAN+rVV10", "starting_structure": "a measured one from the Crystallography Open Database"}, "ground_state": {"method": "r²SCAN+rVV10", "program": "dft", "energy_above_hull_meV_per_atom": 0, "magnetic_order": "none"}, "notes_on_the_results": {"notes": ["By Löwdin's projections in the DFT code, I1's p orbital along the axis of Vzz holds 1.73 electrons, and the two across it 1.80 each on average; I2's p orbital along the axis of Vzz holds 1.83 electrons, and the two across it 1.73 each on average. These counts move charge from anions to cations, so they compare only between sites with like neighbours, and to about 0.03 electron. In our tests an imbalance of under 0.2 electron followed the gradient poorly.", "At Sr and La, a coarser mesh of k-points may change the gradient by up to a quarter, or by 0.04 × 10²¹ V/m² where it is small.", "The remaining notes are on the crystal's structure and ground state.", "The ground state's bands, in r²SCAN+rVV10, touch or overlap only slightly, and that functional can close a real gap."]}, "run_times": {"this_property": ["r²SCAN+rVV10 single point with electric field gradients (12 atoms, 441 k-points): 62 s on 16 vCPUs (Intel Xeon).", "r²SCAN+rVV10 single point with electric field gradients on a coarser k-mesh as a check (12 atoms, 245 k-points): 2.1 min on 4 vCPUs (Intel Xeon).", "r²SCAN+rVV10 single point (12 atoms, 245 k-points): 36 s on 16 vCPUs (AMD EPYC).", "Together these used 34 vCPU-minutes."]}}